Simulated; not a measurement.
{"formula": "RbIrPoO6", "space_group": "P312", "property": "altermagnetism and spin splitting", "method": {"name": "r²SCAN", "program": "dft", "known_error": "Its classing of a given order agreed with a second analysis for all 137 antiferromagnets in our tests, so it is as sure as the calculated order and structure."}, "notes": ["These values belong to the calculated collinear order, which may well not be the real one, and another order would have others.", "The values leave out spin–orbit coupling.", "The remaining notes are on the crystal's structure and ground state.", "Nearly all the compounds of Po from which the hull is built are copies of like elements' compounds, so a missing competing phase is likelier than usual.", "The ground state's two gaps alone don't show whether spin–orbit coupling has inverted the bands.", "Without spin–orbit coupling, the gap in r²SCAN of a compound of Pb, Bi or Po can be far wider than the real one, as it is in PbTe and Bi₂Te₃.", "With spin–orbit coupling a gap in r²SCAN is usually too narrow, unless the bands are inverted, so it needn't be nearer the real one than the gap without.", "The magnetic orders were compared without spin–orbit coupling, which is strong on Ir, and can change which is lowest.", "r²SCAN can choose the wrong magnetic order, or give one to a crystal that really has none."], "caution": "The crystal's structure or ground state is in some doubt; see the notes after the results.", "values": {"is_altermagnet": false, "largest_spin_moment_within_a_sphere_μB": 0.86}, "structure": {"cell": {"a": 5.43, "c": 6.289}, "sites": [["Rb", "1a", 0, 0, 0], ["Ir", "1d", "1/3", "2/3", 0.5], ["Po", "1f", "2/3", "1/3", 0.5], ["O", "6l", 0.0286, 0.3889, 0.6745]], "relaxed_in": "r²SCAN", "starting_structure": "a guess, made by putting other elements into another crystal's structure, with its cell estimated from like compounds, by learned potentials and a fit to DFT's volumes"}, "ground_state": {"method": "r²SCAN", "program": "dft", "energy_above_hull_meV_per_atom": 36, "magnetic_order": "antiferromagnetic", "kind_of_order_is_decided_in_this_method": false}, "notes_on_the_results": {"notes": ["In the calculated order, spins are parallel out to 5.43 Å, and opposed in all of the Ir–Ir pairs at 6.29 Å and in all at 8.31 Å. The real crystal's pattern can be another.", "It isn't an altermagnet, since a translation takes one spin's atoms to the other's, which makes the two spins' bands the same at every k-point. None of the orders that were searched is one.", "The remaining notes are on the crystal's structure and ground state.", "The magnetic order is undecided, since the lowest states are too close to rank with confidence.", "By the formula's charges, its Ir has four 5d electrons, and in an octahedron spin–orbit coupling usually leaves such an ion with no moment (J = 0). So the real crystal may well have no moments on Ir, and no order of them. In our tests K₂OsBr₆ and Ba₂YIrO₆ kept their moments even with the coupling, though both are really non-magnetic (Warzanowski et al., doi:10.1103/PhysRevB.108.125120, 2023; and Hammerath et al., arXiv:1707.06027, 2017)."]}}